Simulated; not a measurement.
{"formula": "C12H12IN3O", "space_group": "P-1", "property": "electric field gradients and quadrupole couplings", "method": {"name": "r²SCAN+rVV10", "program": "dft", "known_error": "In our tests on 74 crystals, 83 quadrupole couplings of various elements lay typically 10% from the measured ones, and within 25% four times in five, though small ones can be far off."}, "notes": ["The gradients are for atoms at rest. Vzz is the tensor's principal value of largest size. A coupling is the size of eQVzz/h, for the isotope's tabulated quadrupole moment Q (Stone, IAEA, INDC(NDS)-0833, 2021). A site's number counts its element's sites in the structure's order.", "Spin–orbit coupling is left out, which can move the gradients at and beside I. In our tests it moved some heavy elements' by next to nothing, and Bi's in Bi₂Se₃ by over half.", "Our tests had no ²H, and no ¹⁴N in a molecule. Where water or a CH₃, NH₃ or NH₄ group turns, a measured coupling is an average, and can be far smaller.", "The remaining notes are on the crystal's structure and ground state.", "In a crystal of molecules, the gap in r²SCAN+rVV10 was typically 35 to 45% narrower than by G₀W₀ in our tests."], "caution": "Some of these results are doubtful; see the notes after them.", "values": {"sites": {"C1": {"Vzz_1e21_V_per_m2": 1.75, "asymmetry": 0.5}, "C2": {"Vzz_1e21_V_per_m2": 2.22, "asymmetry": 0.43}, "C3": {"Vzz_1e21_V_per_m2": -2.99, "asymmetry": 0.15}, "C4": {"Vzz_1e21_V_per_m2": 2.77, "asymmetry": 0.16}, "C5": {"Vzz_1e21_V_per_m2": 3.08, "asymmetry": 0.12}, "C6": {"Vzz_1e21_V_per_m2": 2.92, "asymmetry": 0.21}, "C7": {"Vzz_1e21_V_per_m2": 2.69, "asymmetry": 0.22}, "C8": {"Vzz_1e21_V_per_m2": 0.81, "asymmetry": 0.99}, "C9": {"Vzz_1e21_V_per_m2": 3.57, "asymmetry": 0.93}, "C10": {"Vzz_1e21_V_per_m2": 0.85, "asymmetry": 0.4}, "C11": {"Vzz_1e21_V_per_m2": 2.87, "asymmetry": 0.36}, "C12": {"Vzz_1e21_V_per_m2": 2.82, "asymmetry": 0.17}, "H1": {"Vzz_1e21_V_per_m2": 2.82, "asymmetry": 0.07, "isotope": "2H", "quadrupole_coupling_size_MHz": 0.195, "highest_NQR_line_MHz": 0.15}, "H2": {"Vzz_1e21_V_per_m2": 2.88, "asymmetry": 0.05, "isotope": "2H", "quadrupole_coupling_size_MHz": 0.199, "highest_NQR_line_MHz": 0.152}, "H3": {"Vzz_1e21_V_per_m2": 3.13, "asymmetry": 0.2, "isotope": "2H", "quadrupole_coupling_size_MHz": 0.216, "highest_NQR_line_MHz": 0.173}, "H4": {"Vzz_1e21_V_per_m2": 2.88, "asymmetry": 0.07, "isotope": "2H", "quadrupole_coupling_size_MHz": 0.199, "highest_NQR_line_MHz": 0.153}, "H5": {"Vzz_1e21_V_per_m2": 2.75, "asymmetry": 0.03, "isotope": "2H", "quadrupole_coupling_size_MHz": 0.19, "highest_NQR_line_MHz": 0.144}, "H6": {"Vzz_1e21_V_per_m2": 2.89, "asymmetry": 0.08, "isotope": "2H", "quadrupole_coupling_size_MHz": 0.2, "highest_NQR_line_MHz": 0.154}, "H7": {"Vzz_1e21_V_per_m2": 2.75, "asymmetry": 0.03, "isotope": "2H", "quadrupole_coupling_size_MHz": 0.19, "highest_NQR_line_MHz": 0.144}, "H8": {"Vzz_1e21_V_per_m2": 2.73, "asymmetry": 0.06, "isotope": "2H", "quadrupole_coupling_size_MHz": 0.189, "highest_NQR_line_MHz": 0.145}, "H9": {"Vzz_1e21_V_per_m2": 3.72, "asymmetry": 0.17, "isotope": "2H", "quadrupole_coupling_size_MHz": 0.257, "highest_NQR_line_MHz": 0.204}, "H10": {"Vzz_1e21_V_per_m2": 2.62, "asymmetry": 0.03, "isotope": "2H", "quadrupole_coupling_size_MHz": 0.181, "highest_NQR_line_MHz": 0.137}, "H11": {"Vzz_1e21_V_per_m2": 2.73, "asymmetry": 0.03, "isotope": "2H", "quadrupole_coupling_size_MHz": 0.188, "highest_NQR_line_MHz": 0.143}, "H12": {"Vzz_1e21_V_per_m2": 2.88, "asymmetry": 0.05, "isotope": "2H", "quadrupole_coupling_size_MHz": 0.199, "highest_NQR_line_MHz": 0.152}, "O": {"Vzz_1e21_V_per_m2": -15.6, "asymmetry": 0.04, "isotope": "17O", "quadrupole_coupling_size_MHz": 9.68, "highest_NQR_line_MHz": 2.9}, "N1": {"Vzz_1e21_V_per_m2": -8.69, "asymmetry": 0.3, "isotope": "14N", "quadrupole_coupling_size_MHz": 4.29, "highest_NQR_line_MHz": 3.54}, "N2": {"Vzz_1e21_V_per_m2": 9.38, "asymmetry": 0.33, "isotope": "14N", "quadrupole_coupling_size_MHz": 4.63, "highest_NQR_line_MHz": 3.86}, "N3": {"Vzz_1e21_V_per_m2": -7.13, "asymmetry": 0.56, "isotope": "14N", "quadrupole_coupling_size_MHz": 3.52, "highest_NQR_line_MHz": 3.13}, "I": {"Vzz_1e21_V_per_m2": 116, "asymmetry": 0.0, "Vzz_axis": "towards a neighbouring C", "isotope": "127I", "quadrupole_coupling_size_MHz": 1936, "highest_NQR_line_MHz": 581}}}, "structure": {"cell": {"a": 4.066, "b": 10.539, "c": 14.598, "alpha": 72.59, "beta": 84.73, "gamma": 78.58}, "sites": [["C", "2i", 0.0026, 0.1389, 0.0832], ["C", "2i", 0.0426, 0.2413, 0.1251], ["C", "2i", 0.2235, 0.3247, 0.059], ["C", "2i", 0.2812, 0.8399, 0.3528], ["C", "2i", 0.2921, 0.8973, 0.4262], ["C", "2i", 0.3414, 0.303, 0.4872], ["C", "2i", 0.3527, 0.3601, 0.561], ["C", "2i", 0.4448, 0.6469, 0.2793], ["C", "2i", 0.4584, 0.3293, 0.8971], ["C", "2i", 0.4596, 0.2636, 0.819], ["C", "2i", 0.4592, 0.7102, 0.3582], ["C", "2i", 0.4827, 0.8264, 0.5062], ["H", "2i", 0.1279, 0.8958, 0.2914], ["H", "2i", 0.1493, 0.9974, 0.4211], ["H", "2i", 0.1927, 0.0244, 0.9175], ["H", "2i", 0.1914, 0.3585, 0.425], ["H", "2i", 0.1927, 0.6257, 0.2775], ["H", "2i", 0.2156, 0.4613, 0.5558], ["H", "2i", 0.2127, 0.2379, 0.8181], ["H", "2i", 0.3108, 0.4147, 0.0597], ["H", "2i", 0.3246, 0.9584, 0.8232], ["H", "2i", 0.3645, 0.833, 0.1613], ["H", "2i", 0.3868, 0.4511, 0.7059], ["H", "2i", 0.5027, 0.1269, 0.4378], ["O", "2i", 0.4076, 0.5748, 0.1098], ["N", "2i", 0.1461, 0.9701, 0.8744], ["N", "2i", 0.1495, 0.159, 0.9963], ["N", "2i", 0.2865, 0.2732, 0.9824], ["I", "2i", 0.144, 0.7455, 0.7414]], "relaxed_in": "r²SCAN+rVV10", "starting_structure": "a measured one from the Crystallography Open Database"}, "ground_state": {"method": "r²SCAN+rVV10", "program": "dft", "energy_above_hull_meV_per_atom": 248, "magnetic_order": "none"}, "notes_on_the_results": {"notes": ["By Löwdin's projections, I's p orbital along the axis of Vzz holds 1.06 electrons, and the two across it 1.94 each on average. These counts move charge from anions to cations, so they compare only between sites with like neighbours, and to about 0.03 electron. In our tests such counts followed large changes of a gradient, but not always those of about 10%.", "Where the asymmetry is near 1, Vzz's sign and axis say little."]}, "run_times": {"this_property": ["r²SCAN+rVV10 single point with electric field gradients (58 atoms, 72 k-points): 25 s on 16 vCPUs (AMD EPYC).", "r²SCAN+rVV10 single point (58 atoms, 72 k-points): 45 s on 16 vCPUs (AMD EPYC).", "Together these used 19 vCPU-minutes."]}}